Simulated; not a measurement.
{"subject": "Diffusion of Ru in place of Al, with one Al vacancy, along the Σ3 (112)[1-10] symmetric tilt boundary of Al3Sc (L12)", "series": ["Vacancies, alone or with a guest, diffusing along the Σ3 (112)[1-10] symmetric tilt boundary of Al3Sc (L12), in which the moving element changes", "Diffusion of Ru in place of Al, with one Al vacancy, along grain boundaries of Al3Sc (L12), in which the boundary changes"], "method": "Plane-wave PAW r²SCAN, at a cutoff of 450 eV, with no spin–orbit coupling, zero-point energy, tunnelling or entropy. The periodic cell has 240 sites and one defect, 13.6 Å from its images. Its size is fixed, as are the atoms at its second boundary, 12.8 Å away. The perfect crystal's cell has 108 sites, and meshes that are about as dense. A learned potential proposed the defect's forms and the hops between them, some of several atoms at once, within about 4.5 Å of the boundary. An optimiser of ours then relaxed on r²SCAN's forces the forms that might be lowest, and the forms and saddles of the lowest routes, aiming at 0.03 eV/Å, on 2 k-points and with a Gaussian smearing of 0.25 eV. Those runs had no spin. It passed by those of the host's hops that the potential, corrected by the case's DFT results, put about 0.3 eV or more under their route's top. Hops in which atoms pass from site to site in a ring round the cell, or that take an antisite about half its width from the rest of the defect, were left out. Each relaxed hop was traced from end to end, in steps that move no atom by more than about 1 Å, so a short one may have no points but its ends and its top. No frequencies were calculated. Each energy is a single point on 15 k-points, with a search for lower electronic states, extrapolated from a smearing of 0.15 eV. There the program solves a few k-points and interpolates to the rest, and the search's trials take a coarser mesh. The other methods are such single points on r²SCAN's deciding structures, on 15 k-points, scaled to their own volume of Al3Sc: PBEsol (360 eV, lengths × 0.9961) and RPBE (360 eV, lengths × 1.0128). Lengths, charges and moments are r²SCAN's. A route is a chain of hops that carries Ru on without end, at least partly along the named direction, and its migration barrier is its highest point over that defect's lowest form. A guest and its vacancy or extra atom travel together, within about half the cell's width, so routes on which they part are left out. Of the host's atoms only Al was sent from site to site, so forms and routes with antisites weren't sought, though any that turned up count. They could raise or lower the barrier. Each migration barrier counts from the lowest state in its own cell, so where the boundary binds the mover it can have a higher one than the crystal and still carry more.", "known_errors": "In random cases without a gap, a second search, twice as hard and on another potential, changed the easiest direction's value by 0.03 eV on average (2% of the mean value), and by over 0.1 eV in 4 of 32, and the other direction's by 0.02 eV on average (1% of the mean value), and by over 0.1 eV in 3 of 32. In tests, mostly of metals' grain boundaries, a new search in a cell of about twice the area changed the easiest direction's value by 0.15 eV on average (8% of the mean value), and by over 0.1 eV in 7 of 12, and the other direction's by 0.13 eV on average (6% of the mean value), and by over 0.1 eV in 3 of 11. One ordered boundary or interface at 0 K isn't a real one, which is more disordered and has many routes. ", "lab_check": "Too few measurements could be compared to pass or fail our migration barriers in conducting compounds. The mean error of r²SCAN was 1.56 eV for 3 loosely measured activation energies of guests in films of TiN (205% of their size, with all of ours too high). Such measurements disagree widely, and a film may have open gaps between its grains.", "clean_boundary": {"method": "r²SCAN", "crystal": "L12", "sigma": 3, "disorientation_deg": 60.0, "energy_J_m2": 0.94, "excess_volume_A": 0.29, "roomiest_hole_radius_A": 2.17, "roomiest_hole_radius_in_the_bulk_A": 2.04, "repeat_in_coincidence_cells": 2, "found_by": "A search of 9,263 trials on interatomic potentials, ranked by the learned PET-MAD, varied the grains' slide, the boundary's number of atoms and its repeat, at the crystal's composition. r²SCAN relaxed the lowest candidates, and this is the lowest of those that ended soundly, or the simplest that ties with it. Another form lies within 3% of its energy.", "parted_faces": "That work of separation is to the faces that its cut leaves. "}, "in_the_perfect_crystal": [{"defect": "Ru in place of Al, with one Al vacancy", "searched": {"PET-MAD": {"starts": 30, "forms": 10, "paths": 30}, "r²SCAN": {"forms": 10, "paths": 1, "further_tops_looked_at": 1}}, "forms": [{"form": "A", "Ru": {"neighbours_A": {"Al": [2.73, 2.73, 2.77, 2.77, 2.77, 2.77, 2.81, 2.81], "Sc": [2.85, 2.85, 2.99, 2.99]}, "next_atom_beyond_those_A": 4.08, "Voronoi_volume_A3": 15.8, "from_the_nearest_Al_site_A": 0.09, "Bader_charge_e": -2.48}, "emptiest_Al_site_before_it_was_emptied": {"neighbours_A": {"Sc": [2.89, 2.89, 2.89, 2.89], "Al": [2.89, 2.89, 2.89, 2.89, 2.89, 2.89, 2.89, 2.89]}, "next_atom_beyond_those_A": 4.09, "Voronoi_volume_A3": 17.1}, "nearest_atom_to_that_site_now_A": 2.86, "Ru_to_that_A": 4.0, "over_the_lowest_form_eV": {"r²SCAN": 0.0}}, {"form": "B", "Ru": {"neighbours_A": {"Al": [2.75, 2.75, 2.76, 2.76, 2.76, 2.76, 2.77, 2.77], "Sc": [2.92, 2.92, 2.94, 2.94]}, "next_atom_beyond_those_A": 4.08, "Voronoi_volume_A3": 15.7, "from_the_nearest_Al_site_A": 0.01, "Bader_charge_e": -2.47}, "emptiest_Al_site_before_it_was_emptied": {"neighbours_A": {"Sc": [2.89, 2.89, 2.89, 2.89], "Al": [2.89, 2.89, 2.89, 2.89, 2.89, 2.89, 2.89, 2.89]}, "next_atom_beyond_those_A": 4.09, "Voronoi_volume_A3": 17.1}, "nearest_atom_to_that_site_now_A": 2.86, "Ru_to_that_A": 7.64, "over_the_lowest_form_eV": {"r²SCAN": 0.03}}, {"form": "C", "Ru": {"neighbours_A": {"Al": [2.76, 2.76, 2.76, 2.76, 2.76, 2.76, 2.76, 2.76], "Sc": [2.92, 2.93, 2.93, 2.93]}, "next_atom_beyond_those_A": 4.09, "Voronoi_volume_A3": 15.7, "from_the_nearest_Al_site_A": 0.0, "Bader_charge_e": -2.5}, "emptiest_Al_site_before_it_was_emptied": {"neighbours_A": {"Sc": [2.89, 2.89, 2.89, 2.89], "Al": [2.89, 2.89, 2.89, 2.89, 2.89, 2.89, 2.89, 2.89]}, "next_atom_beyond_those_A": 4.09, "Voronoi_volume_A3": 17.1}, "nearest_atom_to_that_site_now_A": 2.84, "Ru_to_that_A": 5.78, "over_the_lowest_form_eV": {"r²SCAN": 0.04}}, {"form": "D", "Ru": {"neighbours_A": {"Al": [2.67, 2.73, 2.73, 2.74, 2.74, 2.78, 2.78], "Sc": [2.87, 2.87, 2.92, 2.92]}, "next_atom_beyond_those_A": 4.01, "Voronoi_volume_A3": 16.4, "from_the_nearest_Al_site_A": 0.11, "Bader_charge_e": -2.47}, "emptiest_Al_site_before_it_was_emptied": {"neighbours_A": {"Sc": [2.89, 2.89, 2.89, 2.89], "Al": [2.89, 2.89, 2.89, 2.89, 2.89, 2.89, 2.89, 2.89]}, "next_atom_beyond_those_A": 4.09, "Voronoi_volume_A3": 17.1}, "nearest_atom_to_that_site_now_A": 2.73, "Ru_to_that_A": 3.0, "over_the_lowest_form_eV": {"r²SCAN": 0.5}}, {"form": "E", "Ru": {"neighbours_A": {"Al": [2.38, 2.39, 2.42, 2.42]}, "next_atom_beyond_those_A": 3.05, "Voronoi_volume_A3": 19.7, "from_the_nearest_Al_site_A": 1.76, "Bader_charge_e": -3.21}, "emptiest_Al_site_before_it_was_emptied": {"neighbours_A": {"Sc": [2.89, 2.89, 2.89, 2.89], "Al": [2.89, 2.89, 2.89, 2.89, 2.89, 2.89, 2.89, 2.89]}, "next_atom_beyond_those_A": 4.09, "Voronoi_volume_A3": 17.1}, "nearest_atom_to_that_site_now_A": 1.78, "Ru_to_that_A": 1.78, "over_the_lowest_form_eV": {"r²SCAN": 1.85}}], "main_hops": [{"hop": 1, "between_forms": ["D", "E"], "atoms_that_move_A": [["Ru", 1.86]], "Ru_at_the_top": {"neighbours_A": {"Al": [2.45, 2.45, 2.51, 2.77], "Sc": [2.84, 2.85]}, "next_atom_beyond_those_A": 3.23, "Voronoi_volume_A3": 19.7, "Bader_charge_e": -2.6}, "top_over_its_two_ends_eV": {"r²SCAN": [1.53, 0.17]}, "top_over_the_lowest_form_eV": {"r²SCAN": 2.03}}], "lowest_route_in_any_direction": {"hops_in_a_repeat": 8, "repeat_A": 4.09, "highest_hop": 1, "migration_barrier_eV": {"r²SCAN": 2.03, "PBEsol": 2.0, "RPBE": 1.83}}}], "at_the_boundary": [{"defect": "Ru in place of Al, with one Al vacancy", "searched": {"PET-MAD": {"starts": 292, "forms": 292, "paths": 374}, "r²SCAN": {"forms": 31, "paths": 23, "further_tops_looked_at": 9}}, "forms": [{"form": "A", "Ru": {"height_A": 0.55, "neighbours_A": {"Al": [2.53, 2.53, 2.67, 2.69, 2.69, 2.74, 2.74, 2.86], "Sc": [3.04, 3.05]}, "next_atom_beyond_those_A": 3.78, "Voronoi_volume_A3": 16.1, "from_the_nearest_Al_site_A": 1.46, "Bader_charge_e": -3.06}, "emptiest_Al_site_before_it_was_emptied": {"height_A": 1.86, "neighbours_A": {"Al": [2.76, 2.78, 2.81, 2.84, 2.84, 2.86, 2.93, 2.99], "Sc": [2.91, 2.91, 2.92]}, "next_atom_beyond_those_A": 3.93, "Voronoi_volume_A3": 17.4}, "nearest_atom_to_that_site_now_A": 1.59, "Ru_to_that_A": 3.82, "host_atoms_well_off_their_sites": 1, "over_the_lowest_form_eV": {"r²SCAN": 0.0}}, {"form": "B", "Ru": {"height_A": 0.61, "neighbours_A": {"Al": [2.53, 2.53, 2.59, 2.65, 2.65, 2.67, 2.68, 2.74], "Sc": [3.13, 3.14]}, "next_atom_beyond_those_A": 3.82, "Voronoi_volume_A3": 15.5, "from_the_nearest_Al_site_A": 1.56}, "emptiest_Al_site_before_it_was_emptied": {"height_A": 0.35, "neighbours_A": {"Al": [2.67, 2.78, 2.78, 2.82, 2.85, 2.9, 2.91], "Sc": [2.77, 2.79, 2.84]}, "next_atom_beyond_those_A": 3.46, "Voronoi_volume_A3": 17.1}, "nearest_atom_to_that_site_now_A": 1.67, "Ru_to_that_A": 5.36, "host_atoms_well_off_their_sites": 4, "over_the_lowest_form_eV": {"r²SCAN": 0.0}}, {"form": "C", "Ru": {"height_A": 0.35, "neighbours_A": {"Al": [2.55, 2.63, 2.65, 2.66, 2.74, 2.86, 3.25], "Sc": [2.61, 2.72, 2.73]}, "next_atom_beyond_those_A": 3.83, "Voronoi_volume_A3": 15.7, "from_the_nearest_Al_site_A": 0.22}, "emptiest_Al_site_before_it_was_emptied": {"height_A": 0.42, "neighbours_A": {"Al": [2.72, 2.72, 2.73, 2.76, 2.91, 2.97], "Sc": [2.76, 2.79, 2.88, 2.93]}, "next_atom_beyond_those_A": 3.67, "Voronoi_volume_A3": 17.3}, "nearest_atom_to_that_site_now_A": 2.43, "Ru_to_that_A": 3.07, "over_the_lowest_form_eV": {"r²SCAN": 0.5}}, {"form": "D", "Ru": {"height_A": 0.69, "neighbours_A": {"Al": [2.41, 2.44, 2.44, 2.55, 2.55], "Sc": [2.6]}, "next_atom_beyond_those_A": 3.23, "Voronoi_volume_A3": 17.6, "from_the_nearest_Al_site_A": 1.75, "Bader_charge_e": -3.72}, "emptiest_Al_site_before_it_was_emptied": {"height_A": 0.35, "neighbours_A": {"Al": [2.67, 2.78, 2.78, 2.82, 2.85, 2.9, 2.91], "Sc": [2.77, 2.79, 2.84]}, "next_atom_beyond_those_A": 3.46, "Voronoi_volume_A3": 17.1}, "nearest_atom_to_that_site_now_A": 1.85, "Ru_to_that_A": 1.85, "over_the_lowest_form_eV": {"r²SCAN": 0.57}}, {"form": "E", "Ru": {"height_A": 0.16, "neighbours_A": {"Al": [2.41, 2.47, 2.47, 2.52, 2.53], "Sc": [2.68]}, "next_atom_beyond_those_A": 3.3, "Voronoi_volume_A3": 17.7, "from_the_nearest_Al_site_A": 1.82, "moment_muB": 0.0}, "emptiest_Al_site_before_it_was_emptied": {"height_A": 0.42, "neighbours_A": {"Al": [2.72, 2.72, 2.73, 2.76, 2.91, 2.97], "Sc": [2.76, 2.79, 2.88, 2.93]}, "next_atom_beyond_those_A": 3.67, "Voronoi_volume_A3": 17.3}, "nearest_atom_to_that_site_now_A": 1.82, "Ru_to_that_A": 1.82, "over_the_lowest_form_eV": {"r²SCAN": 0.62}}, {"form": "F", "Ru": {"height_A": 0.38, "neighbours_A": {"Al": [2.55, 2.6, 2.72, 2.77, 2.78], "Sc": [2.64, 2.71, 2.73, 2.74]}, "next_atom_beyond_those_A": 3.46, "Voronoi_volume_A3": 16.0, "from_the_nearest_Al_site_A": 0.21}, "emptiest_Al_site_before_it_was_emptied": {"height_A": 0.42, "neighbours_A": {"Al": [2.72, 2.72, 2.73, 2.76, 2.91, 2.97], "Sc": [2.76, 2.79, 2.88, 2.93]}, "next_atom_beyond_those_A": 3.67, "Voronoi_volume_A3": 17.3}, "nearest_atom_to_that_site_now_A": 2.44, "Ru_to_that_A": 3.1, "over_the_lowest_form_eV": {"r²SCAN": 0.74}}], "main_hops": [{"hop": 1, "between_forms": ["one that isn't listed", "one that isn't listed"], "atoms_that_move_A": [["Al", 1.7], ["Ru", 1.6], ["Al", 0.9]], "Ru_at_the_top": {"height_A": 1.63, "neighbours_A": {"Al": [2.4, 2.58, 2.6, 2.73, 2.78, 2.93, 3.11], "Sc": [2.69]}, "next_atom_beyond_those_A": 3.44, "Voronoi_volume_A3": 18.7}, "top_over_the_lowest_form_eV": {"r²SCAN": 1.49}}, {"hop": 2, "between_forms": ["one that isn't listed", "one that isn't listed"], "atoms_that_move_A": [["Ru", 1.59], ["Al", 0.87]], "Ru_at_the_top": {"height_A": 1.69, "neighbours_A": {"Al": [2.49, 2.58, 2.6, 2.69, 2.76], "Sc": [2.88, 3.1]}, "next_atom_beyond_those_A": 3.21, "Voronoi_volume_A3": 18.5, "Bader_charge_e": -2.38}, "top_over_the_lowest_form_eV": {"r²SCAN": 1.54}}, {"hop": 3, "between_forms": ["one that isn't listed", "one that isn't listed"], "atoms_that_move_A": [["Al", 3.07]], "Al_at_the_top": {"height_A": 0.74, "neighbours_A": {"Al": [2.76, 2.77, 2.79, 2.82, 3.0], "Sc": [2.78, 2.81]}, "next_atom_beyond_those_A": 3.4, "Voronoi_volume_A3": 20.8, "Bader_charge_e": -0.29}, "top_over_the_lowest_form_eV": {"r²SCAN": 1.54}}, {"hop": 4, "between_forms": ["one that isn't listed", "one that isn't listed"], "atoms_that_move_A": [["Ru", 2.53]], "Ru_at_the_top": {"height_A": 1.06, "neighbours_A": {"Al": [2.42, 2.43, 2.45, 2.5, 2.62], "Sc": [2.88]}, "next_atom_beyond_those_A": 3.25, "Voronoi_volume_A3": 18.0}, "top_over_the_lowest_form_eV": {"r²SCAN": 1.55}}, {"hop": 5, "between_forms": ["one that isn't listed", "one that isn't listed"], "atoms_that_move_A": [["Ru", 2.99], ["Al", 1.07]], "Ru_at_the_top": {"height_A": 1.32, "neighbours_A": {"Al": [2.41, 2.5, 2.64, 2.7, 2.76, 2.84], "Sc": [2.78, 3.05]}, "next_atom_beyond_those_A": 3.22, "Voronoi_volume_A3": 17.9, "Bader_charge_e": -2.81}, "top_over_the_lowest_form_eV": {"r²SCAN": 1.55}}, {"hop": 6, "between_forms": ["D", "C"], "atoms_that_move_A": [["Ru", 2.06]], "Ru_at_the_top": {"height_A": 0.45, "neighbours_A": {"Al": [2.46, 2.51, 2.54], "Sc": [2.5]}, "next_atom_beyond_those_A": 2.8, "Voronoi_volume_A3": 17.4}, "top_over_its_two_ends_eV": {"r²SCAN": [1.01, 1.08]}, "top_over_the_lowest_form_eV": {"r²SCAN": 1.58}}, {"hop": 7, "between_forms": ["F", "E"], "atoms_that_move_A": [["Ru", 2.01]], "Ru_at_the_top": {"height_A": 0.38, "neighbours_A": {"Al": [2.48, 2.5, 2.57, 2.84], "Sc": [2.54, 2.82, 2.93]}, "next_atom_beyond_those_A": 3.22, "Voronoi_volume_A3": 17.6}, "top_over_its_two_ends_eV": {"r²SCAN": [0.87, 0.98]}, "top_over_the_lowest_form_eV": {"r²SCAN": 1.61}}], "lowest_route_along_[1-10]": {"hops_in_a_repeat": 26, "repeat_A": {"[1-10]": 11.56, "[11-1]": 0.0}, "highest_hop": 7, "migration_barrier_eV": {"r²SCAN": 1.61, "PBEsol": 1.4, "RPBE": 1.38}}, "lowest_route_along_[11-1]": {"hops_in_a_repeat": 18, "repeat_A": {"[1-10]": 0.0, "[11-1]": 7.08}, "highest_hop": 6, "migration_barrier_eV": {"r²SCAN": 1.58, "PBEsol": 1.48, "RPBE": 1.36}}}], "result": {"in the perfect crystal": {"migration_barrier_eV": {"r²SCAN": 2.03, "PBEsol": 2.0, "RPBE": 1.83}}, "along [1-10]": {"migration_barrier_eV": {"r²SCAN": 1.61, "PBEsol": 1.4, "RPBE": 1.38}}, "along [11-1]": {"migration_barrier_eV": {"r²SCAN": 1.58, "PBEsol": 1.48, "RPBE": 1.36}}, "segregation_energy_eV_negative_if_bound": {"r²SCAN": -0.63, "PBEsol": -0.42, "RPBE": -0.35}, "easiest_top_over_the_lowest_state_in_the_perfect_crystal_eV": {"r²SCAN": 0.95, "PBEsol": 0.99, "RPBE": 1.01}, "easiest_direction_less_the_perfect_crystal_eV": {"r²SCAN": -0.45, "PBEsol": -0.6, "RPBE": -0.47}, "agreement": "The methods agree on the sign. In r²SCAN, PBEsol and RPBE the migration barrier is lower along the boundary. They span 0.15 eV, or 25% of the largest.", "with_the_segregation_energy_counted": {"about": "That difference plus the segregation energy is the change in the activation energy of the flux that this defect carries, while it's dilute and in equilibrium with the perfect crystal. A strongly bound one soon fills its sites, and then gains less. Another defect may carry more.", "easiest_direction_less_the_perfect_crystal_eV": {"r²SCAN": -1.08, "PBEsol": -1.02, "RPBE": -0.82}, "agreement": "The methods agree on the sign. In r²SCAN, PBEsol and RPBE that flux has a lower activation energy along the boundary. They span 0.26 eV, or 24% of the largest."}, "log10_rates": {"about": "The common logarithm of (kT/h) exp(−E/kT), per second, with that migration barrier as E. The prefactor is assumed, and entropies and correlation are left out, so it may be off by a few powers of ten. It's for a defect that is already there.", "at_100_C": {"easiest direction": {"r²SCAN": -8.4, "PBEsol": -6.0, "RPBE": -5.5, "spread": 2.9}, "perfect crystal": {"r²SCAN": -14.5, "PBEsol": -14.1, "RPBE": -11.8, "spread": 2.7}}, "at_400_C": {"easiest direction": {"r²SCAN": 1.3, "PBEsol": 2.7, "RPBE": 3.0, "spread": 1.7}, "perfect crystal": {"r²SCAN": -2.1, "PBEsol": -1.8, "RPBE": -0.6, "spread": 1.5}}}}, "structures": {"of": "Ru in place of Al, with one Al vacancy, at the boundary, relaxed in r²SCAN", "cell_A": [[11.5587, 7.0782, 0.0], [-11.5587, 7.0782, 0.0], [0.0, 0.0, 25.6101]], "boundary_at_z_A": 12.81, "symbols": "Sc Sc Sc Sc Sc Sc Sc Sc Sc Sc Al Al Al Al Al Al Al Al Al Al Al Al Al Al Al Al Al Al Al Al Al Al Al Al Al Al Al Al Al Al Sc Sc Sc Sc Sc Sc Sc Sc Sc Sc Sc Sc Sc Sc Sc Sc Sc Sc Sc Sc Sc Sc Sc Sc Sc Sc Sc Sc Sc Sc Sc Sc Sc Sc Sc Sc Sc Sc Sc Sc Sc Sc Sc Sc Sc Sc Sc Sc Sc Sc Al Al Al Al Al Al Al Al Al Al Al Al Al Al Al Al Al Al Al Al Al Al Al Al Al Al Al Al Al Al Al Al Al Al Al Al Al Al Al Al Al Al Al Al Al Al Al Al Al Al Al Al Al Al Al Al Al Al Al Al Al Al Al Al Al Al Al Al Al Al Al Al Al Al Al Al Al Al Al Al Al Al Al Al Al Al Al Al Al Al Al Al Al Al Al Al Al Al Al Al Al Al Al Al Al Al Al Al Al Al Al Al Al Al Al Al Al Al Al Al Al Al Al Al Al Al Al Al Al Al Al Al Al Al Al Al Al Al Al Al Al Al Al Al Al Al Al Al Ru", "lowest_form_A": [[0.0, 2.24, 0.12], [2.96, 2.21, 0.86], [8.6, 2.21, 0.86], [2.88, 4.8, 23.65], [8.68, 4.8, 23.65], [0.0, 9.32, 0.12], [2.96, 9.29, 0.86], [8.6, 9.29, 0.86], [2.88, 11.88, 23.65], [8.68, 11.88, 23.65], [4.39, 4.61, 0.35], [7.17, 4.61, 0.35], [1.48, 4.7, 0.42], [10.07, 4.7, 0.42], [5.78, 2.12, 0.87], [1.39, 7.02, 1.83], [10.17, 7.02, 1.83], [7.18, 6.94, 1.86], [4.37, 6.94, 1.86], [5.78, 4.84, 23.7], [0.0, 4.73, 23.75], [10.0, 0.05, 24.72], [7.21, 0.09, 24.72], [4.35, 0.09, 24.72], [1.56, 0.05, 24.72], [4.39, 11.69, 0.35], [7.17, 11.69, 0.35], [1.48, 11.78, 0.42], [10.07, 11.78, 0.42], [5.78, 9.2, 0.87], [1.39, 14.1, 1.83], [10.17, 14.1, 1.83], [7.18, 14.02, 1.86], [4.37, 14.02, 1.86], [5.78, 11.91, 23.7], [0.0, 11.81, 23.75], [10.0, 7.13, 24.72], [7.21, 7.17, 24.72], [4.35, 7.17, 24.72], [1.56, 7.13, 24.72], [5.78, 4.56, 2.78], [-0.0, 4.62, 2.78], [8.68, 6.97, 4.35], [2.88, 6.97, 4.35], [-0.01, 2.26, 5.98], [5.78, 2.23, 5.98], [2.88, 4.61, 7.72], [8.69, 4.61, 7.72], [5.78, 6.95, 9.29], [-0.01, 6.98, 9.41], [8.68, 2.31, 10.86], [2.88, 2.31, 10.86], [0.03, 4.82, 12.93], [8.43, 4.93, 13.71], [3.13, 4.93, 13.71], [5.78, 2.53, 15.61], [0.04, 2.46, 15.6], [2.89, 0.12, 17.17], [8.67, 0.12, 17.16], [0.0, 4.82, 18.77], [5.78, 4.83, 18.87], [8.67, 2.47, 20.58], [2.89, 2.47, 20.58], [5.78, 0.13, 22.14], [0.0, 0.1, 22.21], [5.78, 11.64, 2.78], [0.0, 11.7, 2.78], [8.67, 14.05, 4.36], [2.89, 14.05, 4.36], [0.01, 9.34, 5.98], [5.78, 9.33, 5.99], [2.9, 11.7, 7.77], [8.66, 11.7, 7.77], [5.78, 14.06, 9.36], [0.01, 14.06, 9.41], [8.64, 9.3, 10.9], [2.92, 9.3, 10.9], [-0.03, 11.89, 12.93], [8.56, 11.88, 13.61], [2.99, 11.88, 13.61], [5.78, 9.55, 15.62], [-0.04, 9.54, 15.6], [2.9, 7.19, 17.12], [8.65, 7.2, 17.12], [0.0, 11.89, 18.77], [5.78, 11.91, 18.8], [8.67, 9.55, 20.57], [2.89, 9.55, 20.57], [5.78, 7.21, 22.14], [-0.0, 7.18, 22.21], [8.66, 4.57, 2.74], [2.9, 4.57, 2.74], [1.42, 2.22, 3.41], [10.14, 2.22, 3.4], [7.23, 2.2, 3.47], [4.34, 2.2, 3.46], [0.0, 6.99, 4.35], [5.78, 6.97, 4.35], [1.44, 4.62, 5.21], [10.12, 4.62, 5.21], [7.23, 4.61, 5.21], [4.33, 4.61, 5.21], [8.68, 2.26, 5.98], [2.88, 2.26, 5.98], [4.33, 6.97, 6.83], [7.23, 6.97, 6.83], [10.13, 6.97, 6.86], [1.43, 6.97, 6.86], [-0.01, 4.62, 7.75], [5.78, 4.6, 7.69], [7.23, 2.24, 8.46], [4.33, 2.24, 8.46], [10.14, 2.25, 8.48], [1.42, 2.25, 8.48], [8.67, 6.96, 9.35], [2.89, 6.96, 9.35], [1.44, 4.68, 10.31], [10.12, 4.68, 10.3], [7.25, 4.65, 10.2], [4.31, 4.65, 10.2], [5.78, 2.32, 10.89], [0.0, 2.34, 10.96], [1.58, 6.99, 11.93], [4.38, 6.87, 11.84], [7.19, 6.87, 11.83], [9.98, 6.99, 11.93], [7.18, 2.46, 13.2], [4.38, 2.46, 13.2], [10.04, 2.4, 13.24], [1.52, 2.4, 13.24], [10.15, 0.03, 14.62], [1.41, 0.03, 14.62], [4.38, 0.11, 14.67], [7.18, 0.11, 14.67], [2.93, 2.53, 15.57], [8.62, 2.53, 15.57], [10.11, 4.88, 16.2], [1.46, 4.88, 16.2], [4.35, 4.87, 16.37], [7.21, 4.87, 16.36], [0.0, 0.09, 17.16], [5.78, 0.11, 17.16], [10.1, 2.46, 18.04], [1.45, 2.46, 18.04], [4.34, 2.47, 18.06], [7.22, 2.46, 18.06], [2.88, 4.83, 18.8], [8.68, 4.83, 18.8], [7.23, 0.12, 19.67], [4.33, 0.12, 19.67], [1.44, 0.1, 19.68], [10.12, 0.11, 19.68], [-0.0, 2.46, 20.55], [5.78, 2.48, 20.58], [4.32, 4.86, 21.29], [7.24, 4.86, 21.29], [1.43, 4.83, 21.28], [10.13, 4.83, 21.28], [2.9, 0.12, 22.19], [8.66, 0.12, 22.19], [10.06, 2.38, 23.18], [1.49, 2.38, 23.18], [4.36, 2.41, 23.29], [7.2, 2.42, 23.29], [8.66, 11.65, 2.74], [2.9, 11.65, 2.74], [1.42, 9.3, 3.41], [10.14, 9.3, 3.41], [7.22, 9.28, 3.47], [4.34, 9.28, 3.47], [0.0, 14.06, 4.35], [5.78, 14.04, 4.35], [1.45, 11.7, 5.22], [10.11, 11.7, 5.22], [7.23, 11.7, 5.23], [4.34, 11.7, 5.23], [8.67, 9.34, 5.99], [2.89, 9.34, 5.99], [4.33, 14.04, 6.87], [7.23, 14.04, 6.87], [10.12, 14.05, 6.87], [1.44, 14.05, 6.88], [0.02, 11.7, 7.75], [5.78, 11.68, 7.77], [7.22, 9.31, 8.48], [4.34, 9.31, 8.48], [10.11, 9.33, 8.5], [1.45, 9.33, 8.51], [8.65, 14.04, 9.4], [2.91, 14.04, 9.4], [1.53, 11.76, 10.4], [10.04, 11.76, 10.4], [7.2, 11.73, 10.49], [4.37, 11.73, 10.49], [5.78, 9.31, 10.96], [0.0, 9.42, 10.96], [1.56, 14.11, 11.92], [4.34, 14.1, 11.93], [7.22, 14.1, 11.93], [10.0, 14.11, 11.92], [7.21, 9.18, 13.3], [4.35, 9.19, 13.3], [10.11, 9.42, 13.24], [1.45, 9.42, 13.24], [5.78, 11.96, 13.67], [10.24, 7.12, 14.64], [1.32, 7.12, 14.64], [5.78, 6.52, 14.4], [2.89, 9.6, 15.57], [8.67, 9.6, 15.57], [10.14, 11.93, 16.19], [1.43, 11.93, 16.19], [4.33, 11.94, 16.27], [7.23, 11.94, 16.27], [-0.01, 7.17, 17.16], [5.78, 7.17, 17.2], [10.12, 9.53, 18.03], [1.44, 9.52, 18.03], [4.32, 9.53, 18.02], [7.24, 9.53, 18.02], [2.88, 11.9, 18.79], [8.68, 11.9, 18.79], [7.24, 7.2, 19.67], [4.32, 7.2, 19.67], [1.44, 7.18, 19.67], [10.12, 7.19, 19.67], [0.0, 9.54, 20.55], [5.78, 9.56, 20.56], [4.33, 11.93, 21.28], [7.23, 11.93, 21.28], [1.43, 11.91, 21.28], [10.13, 11.91, 21.28], [2.9, 7.2, 22.19], [8.66, 7.2, 22.19], [10.06, 9.46, 23.18], [1.49, 9.46, 23.18], [4.36, 9.49, 23.28], [7.2, 9.5, 23.28], [5.78, 4.61, 12.26]], "top_of_the_easiest_route_A": [[0.0, 2.24, 0.12], [2.96, 2.21, 0.86], [8.6, 2.21, 0.86], [2.88, 4.8, 23.65], [8.68, 4.8, 23.65], [0.0, 9.32, 0.12], [2.96, 9.29, 0.86], [8.6, 9.29, 0.86], [2.88, 11.88, 23.65], [8.68, 11.88, 23.65], [4.39, 4.61, 0.35], [7.17, 4.61, 0.35], [1.48, 4.7, 0.42], [10.07, 4.7, 0.42], [5.78, 2.12, 0.87], [1.39, 7.02, 1.83], [10.17, 7.02, 1.83], [7.18, 6.94, 1.86], [4.37, 6.94, 1.86], [5.78, 4.84, 23.7], [0.0, 4.73, 23.75], [10.0, 0.05, 24.72], [7.21, 0.09, 24.72], [4.35, 0.09, 24.72], [1.56, 0.05, 24.72], [4.39, 11.69, 0.35], [7.17, 11.69, 0.35], [1.48, 11.78, 0.42], [10.07, 11.78, 0.42], [5.78, 9.2, 0.87], [1.39, 14.1, 1.83], [10.17, 14.1, 1.83], [7.18, 14.02, 1.86], [4.37, 14.02, 1.86], [5.78, 11.91, 23.7], [0.0, 11.81, 23.75], [10.0, 7.13, 24.72], [7.21, 7.17, 24.72], [4.35, 7.17, 24.72], [1.56, 7.13, 24.72], [5.78, 4.56, 2.78], [0.01, 4.62, 2.78], [8.68, 6.96, 4.36], [2.89, 6.96, 4.36], [0.02, 2.25, 5.98], [5.8, 2.23, 6.02], [2.91, 4.6, 7.78], [8.69, 4.6, 7.76], [5.79, 6.95, 9.33], [-0.0, 7.0, 9.46], [8.76, 2.31, 11.01], [2.91, 2.26, 10.88], [-0.01, 4.84, 12.94], [8.52, 4.66, 13.53], [2.96, 4.84, 13.65], [5.81, 2.51, 15.54], [-0.02, 2.46, 15.58], [2.86, 0.1, 17.16], [8.66, 0.11, 17.15], [-0.02, 4.83, 18.76], [5.77, 4.84, 18.8], [8.66, 2.47, 20.56], [2.89, 2.47, 20.56], [5.78, 0.13, 22.13], [-0.01, 0.1, 22.21], [5.78, 11.64, 2.78], [0.0, 11.69, 2.78], [8.68, 14.05, 4.38], [2.89, 14.04, 4.36], [0.01, 9.33, 5.98], [5.79, 9.31, 6.0], [2.91, 11.68, 7.77], [8.68, 11.69, 7.77], [5.78, 14.04, 9.36], [0.02, 14.06, 9.4], [8.68, 9.33, 10.84], [2.93, 9.33, 10.83], [-0.02, 11.86, 12.95], [8.58, 11.94, 13.63], [2.93, 11.93, 13.67], [5.78, 9.57, 15.58], [0.0, 9.55, 15.5], [2.86, 7.18, 17.14], [8.66, 7.19, 17.15], [-0.01, 11.9, 18.77], [5.77, 11.91, 18.81], [8.66, 9.55, 20.56], [2.88, 9.54, 20.56], [5.77, 7.2, 22.14], [-0.01, 7.18, 22.2], [8.66, 4.57, 2.74], [2.91, 4.57, 2.75], [1.43, 2.22, 3.42], [10.14, 2.22, 3.42], [7.23, 2.2, 3.48], [4.34, 2.2, 3.48], [0.01, 6.98, 4.36], [5.79, 6.96, 4.35], [1.45, 4.62, 5.23], [10.12, 4.62, 5.22], [7.24, 4.6, 5.23], [4.34, 4.6, 5.23], [8.69, 2.25, 6.02], [2.9, 2.25, 6.01], [4.34, 6.95, 6.86], [7.25, 6.95, 6.85], [10.13, 6.96, 6.87], [1.45, 6.97, 6.89], [0.01, 4.62, 7.77], [5.8, 4.59, 7.75], [7.24, 2.24, 8.56], [4.37, 2.23, 8.52], [10.14, 2.26, 8.52], [1.45, 2.24, 8.49], [8.68, 6.94, 9.38], [2.92, 6.94, 9.38], [1.51, 4.69, 10.39], [10.13, 4.68, 10.36], [7.23, 4.64, 10.39], [4.41, 4.63, 10.48], [5.94, 2.24, 11.13], [0.01, 2.35, 10.95], [1.59, 7.02, 11.92], [4.38, 6.95, 11.91], [7.21, 6.93, 11.9], [10.01, 7.0, 11.9], [4.41, 2.41, 13.19], [1.48, 2.37, 13.23], [5.75, 4.92, 13.64], [10.01, 0.2, 14.54], [1.35, 0.04, 14.63], [4.32, 0.12, 14.68], [7.07, 0.04, 14.7], [2.9, 2.5, 15.56], [8.68, 2.54, 15.53], [10.11, 4.83, 16.16], [1.41, 4.86, 16.19], [4.33, 4.86, 16.27], [7.23, 4.86, 16.26], [-0.02, 0.08, 17.14], [5.76, 0.12, 17.16], [10.11, 2.46, 17.99], [1.43, 2.45, 18.02], [4.33, 2.46, 18.01], [7.23, 2.47, 18.0], [2.87, 4.82, 18.78], [8.67, 4.82, 18.78], [7.22, 0.13, 19.65], [4.31, 0.12, 19.66], [1.43, 0.11, 19.67], [10.11, 0.12, 19.66], [-0.01, 2.46, 20.55], [5.77, 2.48, 20.55], [4.32, 4.86, 21.27], [7.22, 4.86, 21.27], [1.42, 4.84, 21.28], [10.12, 4.83, 21.28], [2.9, 0.12, 22.19], [8.65, 0.13, 22.18], [10.06, 2.38, 23.17], [1.49, 2.38, 23.17], [4.35, 2.42, 23.28], [7.2, 2.42, 23.28], [8.66, 11.65, 2.75], [2.91, 11.65, 2.75], [1.43, 9.3, 3.42], [10.14, 9.3, 3.41], [7.23, 9.28, 3.47], [4.34, 9.28, 3.47], [0.01, 14.06, 4.35], [5.79, 14.04, 4.36], [1.46, 11.69, 5.22], [10.13, 11.7, 5.23], [7.24, 11.69, 5.23], [4.34, 11.69, 5.24], [8.69, 9.33, 5.99], [2.89, 9.33, 5.99], [4.34, 14.04, 6.88], [7.25, 14.04, 6.89], [10.13, 14.05, 6.9], [1.46, 14.04, 6.87], [0.02, 11.68, 7.76], [5.79, 11.67, 7.76], [7.25, 9.29, 8.46], [4.35, 9.29, 8.46], [10.14, 9.32, 8.48], [1.43, 9.33, 8.5], [8.66, 14.05, 9.41], [2.92, 14.03, 9.4], [1.52, 11.75, 10.39], [10.05, 11.78, 10.4], [7.23, 11.74, 10.48], [4.38, 11.73, 10.47], [5.8, 9.32, 10.89], [0.04, 9.42, 11.05], [1.54, 14.08, 11.93], [4.32, 14.06, 11.92], [7.15, 14.01, 11.93], [10.0, 14.12, 11.92], [7.18, 9.5, 13.16], [4.4, 9.54, 13.16], [10.07, 9.43, 13.21], [1.59, 9.44, 13.21], [5.75, 12.0, 13.67], [10.13, 7.07, 14.6], [1.33, 7.13, 14.61], [4.37, 7.2, 14.66], [7.19, 7.15, 14.64], [2.91, 9.58, 15.56], [8.65, 9.58, 15.54], [10.14, 11.98, 16.15], [1.4, 11.92, 16.22], [4.33, 11.94, 16.28], [7.21, 11.94, 16.28], [-0.02, 7.19, 17.13], [5.77, 7.17, 17.15], [10.1, 9.53, 18.02], [1.43, 9.53, 18.0], [4.32, 9.53, 18.03], [7.21, 9.53, 18.03], [2.87, 11.89, 18.79], [8.67, 11.9, 18.78], [7.22, 7.2, 19.66], [4.31, 7.2, 19.66], [1.43, 7.19, 19.66], [10.11, 7.19, 19.66], [-0.01, 9.54, 20.54], [5.77, 9.56, 20.56], [4.32, 11.93, 21.28], [7.23, 11.94, 21.27], [1.42, 11.91, 21.28], [10.12, 11.91, 21.28], [2.9, 7.2, 22.18], [8.65, 7.2, 22.18], [10.06, 9.46, 23.17], [1.49, 9.46, 23.17], [4.35, 9.49, 23.28], [7.2, 9.49, 23.28], [7.74, 1.91, 13.25]]}, "run_times": ["search for forms and paths on the learned potential PET-MAD, 2 runs (239 atoms): 1,194 to 4,372 s each on 16 vCPUs (AMD EPYC, Intel Xeon).", "r²SCAN relaxations of forms, paths and saddles in the DFT code, 20 runs (239 atoms): 13 to 102 s each on one H100.", "force constants on the learned potential PET-MAD, from which DFT's optimiser starts, 15 runs (239 atoms): 101 to 587 s each on 8 vCPUs (AMD EPYC, Intel Xeon).", "search for forms and paths on the learned potential PET-MAD, 16 runs (107 to 239 atoms): 4 to 708 s each on 8 vCPUs (AMD EPYC, Intel Xeon).", "r²SCAN single point, with a search for lower electronic states, in the DFT code, 14 runs (239 to 240 atoms): 54 to 96 s each on one H100.", "PBEsol stresses of the perfect crystal, for its lattice, in the DFT code (4 atoms): 5 s on 16 vCPUs (AMD EPYC).", "PBEsol single point, with a search for lower electronic states, in the DFT code, 6 runs (239 to 240 atoms): 27 to 31 s each on one H100.", "RPBE stresses of the perfect crystal, for its lattice, in the DFT code (4 atoms): 5 s on 16 vCPUs (AMD EPYC).", "RPBE single point, with a search for lower electronic states, in the DFT code, 6 runs (239 to 240 atoms): 28 to 40 s each on one H100.", "r²SCAN relaxations of forms, paths and saddles in the DFT code, 7 runs (107 atoms): 130 to 430 s each on 8 vCPUs (AMD EPYC, AMD EPYC 9755).", "r²SCAN single point, with a search for lower electronic states, in the DFT code, 7 runs (107 to 108 atoms): 334 to 490 s each on 8 vCPUs (AMD EPYC 9755, Intel Xeon, Intel Xeon 6975P-C).", "PBEsol single point, with a search for lower electronic states, in the DFT code, 4 runs (107 to 108 atoms): 115 to 187 s each on 8 vCPUs (AMD EPYC, AMD EPYC 9755, Intel Xeon Platinum 8488C).", "RPBE single point, with a search for lower electronic states, in the DFT code, 4 runs (107 to 108 atoms): 105 to 154 s each on 8 vCPUs (AMD EPYC, AMD EPYC 9755)."]}